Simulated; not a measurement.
{"formula": "Cd2TeSe", "space_group": "I-42d", "property": "self-trapping of a carrier as a small polaron", "of": {"carrier": "hole"}, "method": {"name": "r²SCAN+rVV10 supercell at one k-point, searched from several distortions in PBEsol, with the carrier's self-interaction avoided by taking its energy from an orbital of the distorted, neutral cell and its forces from a run with a twentieth of it", "program": "VASP 6.6.1, with our DFT code for the permittivities", "known_error": "In 34 cases in oxides and halides, of which only three were free holes, it agreed with measurement on whether a carrier traps itself."}, "notes": ["The values leave out spin–orbit coupling.", "The remaining notes are on the crystal's structure and ground state.", "Without spin–orbit coupling, a narrow gap in r²SCAN+rVV10 of a compound of Sb, Te, Hg or Tl can be too wide as well as too narrow.", "With spin–orbit coupling a gap in r²SCAN+rVV10 is usually too narrow, so it needn't be nearer the real one than the gap without."], "caution": "Some of these results are doubtful; see the notes after them.", "values": {"trapping_energy_eV": 0.0}, "structure": {"cell": {"a": 6.308, "c": 12.609}, "sites": [["Cd", "8d", 0.2721, 0.25, 0.125], ["Te", "4a", 0, 0, 0], ["Se", "4b", 0, 0, 0.5]], "relaxed_in": "r²SCAN+rVV10", "starting_structure": "a calculated one from the Alexandria database"}, "ground_state": {"method": "r²SCAN+rVV10", "program": "our DFT code", "energy_above_hull_meV_per_atom": 7, "magnetic_order": "none"}, "notes_on_the_results": {"notes": ["The supercell has 48 atoms, and its images lie 11.8 Å apart. In that cell, at one mean-value k-point, away from Γ, VASP relaxed three starting distortions with PBEsol, in which none bound the hole, and then the likeliest of them with r²SCAN+rVV10. In r²SCAN+rVV10, at that k-point, the undistorted cell's highest filled orbital is 42% on Te, 39% on Se and 19% on Cd, counting only what lies within spheres about the atoms.", "No self-trapped hole was found. From the likeliest starting structure it spread too far to count as localised in both functionals, even when the forces that it exerts on the atoms were artificially increased. So the trapping energy is given as 0. A large polaron, wider than the cell, isn't ruled out.", "A starting distortion around a single atom was calculated for Te and Se, and for no other element. The valence-band top is mixed with Cd's 4d levels, which r²SCAN+rVV10 puts too high. That favours a free hole, so a hole that would trap itself may have been missed."]}, "run_times": {"this_property": ["Our DFT code, r²SCAN single point, 2 runs (8 atoms): 8 s (36 k-points) and 12 s (147 k-points) on 4 vCPUs (AMD EPYC).", "Our DFT code, r²SCAN single point with band energies, 2 runs (8 atoms, 36 k-points): 9 s (bands at 3 k-points) and 13 s (bands at 39 k-points) on 4 vCPUs (AMD EPYC).", "Our DFT code, r²SCAN DFPT Γ-point phonons, permittivity and Born charges with their ground state (8 atoms, 5×5×5 k-mesh, 7×7×7 k-mesh for the density and further k-points of its own for the field's response): 2.1 min on 16 vCPUs (AMD EPYC)."]}}